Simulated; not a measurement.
{"formula": "Sc12RuAl3", "space_group": "P4/mmm", "property": "Mössbauer parameters", "of": {"nucleus": "99Ru"}, "method": {"name": "r²SCAN", "program": "dft", "known_error": "In our tests its isomer shifts missed 11 measured ones by 0.06 mm/s on average, of a range of 1.9."}, "notes": ["The parameters are for atoms at rest. Velocities are for the γ ray of 89.4 keV. The coupling is eQVzz, for the excited level's tabulated quadrupole moment Q of +231 mb (Stone, IAEA, INDC(NDS)-0833, 2021).", "The hyperfine field rests on the calculated magnetic order, leaves out its orbital and dipolar parts, which can be as large, and isn't given as a value. In our tests on two oxides, with parallel spins, it was 0.9 and 2.9 times the measured one.", "The isomer shift is against Ru metal, from the density at the nucleus by a straight line that is fitted to the measured shifts of 11 sites. Four of those are complex ions, which we calculated in salts of our own choice. We haven't compared this nucleus's calculated couplings with measured ones.", "The gradients are those of the magnetic state, whose order, uneven filling of the orbitals or slight distortion can give a site a gradient or an asymmetry that the structure's symmetry forbids.", "The remaining notes are on the crystal's structure and ground state.", "r²SCAN can give a metal moments that are too large, or that the real one lacks, and can choose the wrong order."], "structure": {"cell": {"a": 4.478, "c": 17.079}, "sites": [["Sc", "1a", 0, 0, 0], ["Sc", "1b", 0, 0, 0.5], ["Sc", "2g", 0, 0, 0.2433], ["Sc", "4i", 0, 0.5, 0.1106], ["Sc", "4i", 0, 0.5, 0.3698], ["Ru", "1c", 0.5, 0.5, 0], ["Al", "1d", 0.5, 0.5, 0.5], ["Al", "2h", 0.5, 0.5, 0.2445]], "relaxed_in": "r²SCAN", "starting_structure": "a calculated one from the Alexandria database"}, "values": {"sites": {"Ru": {"isomer_shift_mm_per_s": 0.03, "quadrupole_coupling_mm_per_s": 0.62, "Vzz_1e21_V_per_m2": 7.95, "asymmetry": 0, "Vzz_axis": "along c", "contact_hyperfine_field_T": null}}}, "ground_state": {"method": "r²SCAN", "program": "dft", "energy_above_hull_meV_per_atom": 98, "magnetic_order": "ferrimagnetic"}, "notes_on_the_results": {"notes": ["At Ru the calculation gives a contact hyperfine field of size 6.5 T.", "By Löwdin's projections, Ru's d orbitals hold 7.54 electrons, and dxy + dx²−y² − (dxz + dyz)/2 − dz² is −0.02, with z along the axis of Vzz. These counts move charge from anions to cations, so they compare only between sites with like neighbours, and to about 0.03 electron. A positive imbalance makes Vzz more positive, but uneven p orbitals, which aren't counted, often outweigh it."]}, "run_times": {"this_property": ["r²SCAN single point with electric field gradients, 2 runs (16 atoms, spin-polarised): 74 s (256 k-points) and 96 s (588 k-points) on 16 vCPUs (Intel Xeon).", "r²SCAN single point (16 atoms, 256 k-points, spin-polarised): 63 s on 16 vCPUs (Intel Xeon).", "Together these used 62 vCPU-minutes."]}}